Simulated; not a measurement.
{"formula": "LuAgPb", "space_group": "P-62m", "property": "phonon-limited electrical resistivity", "method": {"name": "An attempt at harmonic phonons and their coupling to the electrons by linear response in PBEsol, with spin–orbit coupling", "program": "dft", "known_error": "In our tests on 16 heavy metals it gave 0.6 to 1.3 times the measured resistivities, and typically 0.85 times."}, "notes": ["The second relaxation has no spin–orbit coupling.", "It's in PBEsol since we don't run r²SCAN's linear response with spin–orbit coupling.", "The remaining notes are on the crystal's structure and ground state.", "A real form can lie above another if it is made at high pressure or temperature. DFT can also misrank two forms, as r²SCAN puts rutile above anatase, and hcp Co above bcc."], "caution": "The crystal's structure or ground state is in some doubt; see the notes after the results.", "values": {"resistivity_300K_microohm_cm": null}, "structure": {"cell": {"a": 7.399, "c": 4.48}, "sites": [["Lu", "3f", 0.43, 0, 0], ["Ag", "3g", 0.7536, 0, 0.5], ["Pb", "1a", 0, 0, 0], ["Pb", "2d", "1/3", "2/3", 0.5]], "relaxed_in": "r²SCAN", "starting_structure": "a calculated one from the Materials Project"}, "ground_state": {"method": "r²SCAN", "program": "dft", "energy_above_hull_meV_per_atom": 20, "magnetic_order": "none"}, "notes_on_the_results": {"notes": ["No value is given. In PBEsol it has an imaginary harmonic phonon, of 0.6i meV at q = (0.33, 0, 0.5) in the reciprocal axes of the cell that is given, which is small enough to be an error of the meshes or the functional. In that phonon, Ag has 44% of the atoms' mean square displacement, Pb 35% and Lu 21%. That displacement is 56% in the plane of a and b and 44% along c. Of the mean square motion between Ag and its nearest neighbours (Pb and Ag), nearly all is across the bonds. The interpolated phonons have a larger imaginary one, of 2.1i meV, which may be a real instability or the interpolation's fault. There were 2 runs, in which the phonons' mesh, the k-points and the Fermi surface's mesh stood for supercells of the following widths. At 13, 27 and 80 Å, some phonons came out imaginary between the calculated wavevectors. At 18, 36 and 107 Å, a calculated phonon was imaginary, at 0.6i meV. No larger mesh was tried, by our limits on a calculation's memory and time. For the linear response, the crystal was first relaxed again in PBEsol, where its volume is 2.9% smaller.", "The remaining notes are on the crystal's structure and ground state.", "The crystal lies 20 meV per atom above another structure of this formula, one built by analogy with a form of HoAgPb, in space group P6_3mc."]}, "run_times": {"this_property": ["PBEsol single point, 2 runs (9 atoms): 7 s (45 k-points) and 24 s (539 k-points) on 4 vCPUs (Intel Xeon).", "PBEsol relaxation (9 atoms, 225 k-points, 5 steps): 23 s on 4 vCPUs (Intel Xeon).", "PBEsol+SOC DFPT electron–phonon coupling with its ground state, Boltzmann resistivity and Eliashberg equations, completed despite an imaginary phonon, 2 runs (9 atoms): 51 min (96 k-points, 12-point q-mesh, 2,592-point fine k- and q-mesh) and 2.0 h (288 k-points, 36-point q-mesh, 7,776-point fine k- and q-mesh) on 60 vCPUs (Intel Xeon).", "Together these used 173 vCPU-hours."]}}